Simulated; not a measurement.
{"fragment": "CH2OH", "formula": "CH3O", "covered_by": "acac*, 3 in the cell, or 1.8 a nm²", "abbreviations": {"acac": "acetylacetonate, C5H7O2"}, "face": "Mo(321)", "about": "Part of a network of reactions for the thermal atomic layer deposition of Mo on itself. The slab was cut from the crystal at rev-vdW-DF2's lattice (a = 3.149 Å), and is 8.2 Å thick, with its lowest 45% of atoms held. It has narrow (110) terraces, between close-packed steps. In rev-vdW-DF2's tests of this slab with Cl, CO and an adatom, a finer k-mesh than the energies' moved an energy of adsorption by up to 0.02 eV (0.9%), a wider cell (where the site was the same) by 0.010 eV (0.5%), and more held layers by 0.007 eV (0.4%), where the percentages are of those energies' mean size.", "method": "Plane-wave PAW DFT in our DFT code. rev-vdW-DF2 made the structures and vibrations, from starts that learned potentials proposed, and r²SCAN+rVV10, optB88-vdW and RPBE are single points on those structures. optB88-vdW is close kin to rev-vdW-DF2, so their agreement shows little. RPBE has no dispersion, so it binds large fragments too weakly, to the slab and to each other. A star marks what is adsorbed. Energies are electronic, with no zero-point energy unless they say so. PET-MAD ran with D3 dispersion. The slab is Mo99, with its lowest 45 atoms held, in a cell of 1.67 nm² by 27.5 Å, with a dipole correction. Its k-mesh is 2×2 shifted for structures and 2×2 shifted for energies, which are extrapolated from a Gaussian smearing of 0.2 eV. Each energy had a search for lower electronic states. rev-vdW-DF2's also tested for a magnet, and the other methods have spin only where it found one. In a bond or a structure the slab's atoms are marked (s) and the layer's (l), and z is from the slab's highest atom under the layer alone. Atoms count as bonded within 1.22 times the sum of their covalent radii plus 0.1 Å, and hollows of different stacking aren't told apart. Wavenumbers are with the slab held still, so by the reduced mass the stretch of a bond to one of its atoms is too low, by up to about half where that atom is much the lighter. The layer is held still too, so the stretch of a heavy atom's bond to one of its light atoms can be several times too low. The layer's copies are spectators, and whatever the equation names is added to them. Every structure has that same count, which stay whole on the slab but are arranged anew, and its energy is taken against the layer alone, as its own search arranged it, which needn't be the lowest way. What is added can squeeze the spectators into the rest of a small cell, which can cost more than on a wide face at this coverage. Only a metal atom that is added, bare or in a complex, may bond to spectators, and not if one of its ligands is their like. Any other bond to one counts as another species, and so as another step. Whether such a layer would form, or last at a process's temperature, isn't tested here.", "the_layer_alone_in_rev-vdW-DF2": {"copies_by_their_bonds": {"C to 1 Mo; C to 2 Mo (×2); O to 2 Mo (×2)": 2, "O to 2 Mo (×2)": 1}}, "known_errors": ["Against 9 binding energies of H, O and small molecules on Ru, Rh and Ir, derived from measurements, the mean absolute error was 0.33 eV (29% of the mean size) in rev-vdW-DF2, 0.49 (43%) in r²SCAN+rVV10, 0.33 (29%) in optB88-vdW and 0.29 (25%) in RPBE. In rev-vdW-DF2, all of them were too strong. RPBE's error is mostly that of NH₃ and two alkanes, which it binds too weakly or not at all. In rev-vdW-DF2, 7 differences between them of over 0.2 eV (0.61 on average) were 25% off, and 100% had the right sign. So rev-vdW-DF2 missed our pass mark (0.2 eV and 25%, with differences under 50% off and 85% right in sign). Trends between faces are barely tested. No measured case had a halogen, a precursor or a large ligand, or was on Mo or a compound.", "That check is of clean faces. Among spectators only two values were checked, water's binding among O on Ru and CO's barrier to burning among O on Rh (with 0.44 of a layer, against the measured 0.5), and the mean absolute error was 0.18 eV (20% of the mean size) in rev-vdW-DF2, 0.33 (37%) in r²SCAN+rVV10, 0.18 (21%) in optB88-vdW and 0.27 (30%) in RPBE. These are too few for a pass.", "A lower arrangement may exist. A fragment that is no step's reactant has seldom had such a start.", "Of 161 random states and tops on covered faces, a search twice as long from another seed found one lower by over 0.1 eV for 29 (18%), by 1.12 eV at most, and only a higher one for 25. It found one for 1 of the 2 that had none.", "In 14 random cases with no spin in the narrower cells, VASP's r²SCAN+rVV10 gave the saddles' heights over their two ends within 0.008 eV of this program's on average (1.0% of their mean size), and 0.04 eV at worst."], "search": "The learned potential PET-MAD relaxed 65 starts, and then 32 changes to the lowest. Some were set aside, as it bonded to a spectator (4 starts); a spectator broke up (3 starts). Another learned potential relaxed the lowest again. DFT relaxed 4 of the proposed structures.", "reaction": "CH4(g) + H2O(g) → CH2OH* + 1.5 H2(g)", "its_energy_eV": {"covered": {"rev-vdW-DF2": 0.36, "r²SCAN+rVV10": 0.31, "optB88-vdW": 0.35, "RPBE": 1.16, "range": "0.85 eV, 156% of their mean size (0.05 eV without RPBE)", "signs": "agree"}, "clean": {"rev-vdW-DF2": 0.3, "r²SCAN+rVV10": 0.24, "optB88-vdW": 0.29, "RPBE": 0.98}}, "rise_from_the_clean_face_eV": {"rev-vdW-DF2": 0.06, "r²SCAN+rVV10": 0.07, "optB88-vdW": 0.06, "RPBE": 0.18, "range": "0.12 eV, of values near zero (0.01 eV without RPBE)", "signs": "agree"}, "in_rev-vdW-DF2": {"bonded": "C to 2 Mo; O to 1 Mo", "bonded_on_the_clean_face": "C to 2 Mo; O to 1 Mo", "bonds_to_the_slab_Å": {"C1–Mo(s)": [2.34, 2.38], "O4–Mo(s)": [2.21]}, "own_bonds_Å": {"C1–H2": 1.1, "C1–H3": 1.11, "C1–O4": 1.47, "O4–H5": 1.0}, "bader_charge_e": -0.45, "bader_charges_e": {"C1": 0.01, "H2": 0.03, "H3": 0.03, "O4": -1.06, "H5": 0.54}, "work_function_eV": {"the_layer_alone": 3.55, "with_it": 3.51}, "wavenumbers_cm-1": "91 137 153 308 367 532 618 856 1049 1125 1268 1364 2876 3012 3191", "to_the_nearest_spectators_Å": ["H3–H(l) 2.84", "C1–O(l) 2.99", "H5–O(l) 4.99"], "structure_Å": "C1 0.00 0.00 1.75; H2 0.35 -0.59 2.60; H3 -1.07 0.25 1.88; O4 0.79 1.24 1.75; H5 0.28 1.94 1.26; Mo(s) -0.79 -1.24 -0.07; Mo(s) 1.54 0.21 -0.06; H(l) -3.90 0.39 2.12; O(l) -1.77 -2.39 1.47; O(l) -1.50 6.60 1.51"}, "notes": ["Some of the clean face's values are from a cell of another width."], "run_times": ["a search for a fragment's layers with the learned potential PET-MAD (225 atoms): 10,186 s on 16 vCPUs (AMD EPYC).", "anneals by molecular dynamics, and relaxations with a learned potential, and not DFT (141 atoms): 88 s on one shared H100.", "relaxations with a learned potential, and not DFT, 2 runs (141 to 146 atoms): 1 to 3 s each on one shared H100.", "rev-vdW-DF2 relaxation of a slab in our DFT code, 8 runs (141 to 146 atoms): 270 to 984 s each on 16 vCPUs (AMD EPYC, Intel Xeon).", "rev-vdW-DF2 single point on a slab in our DFT code, with a search for lower electronic states, 5 runs (141 to 146 atoms): 96 to 894 s each on 16 vCPUs (AMD EPYC, Intel Xeon).", "a search for a fragment's poses with the learned potential PET-MAD (104 atoms): 198 s on 16 vCPUs (AMD EPYC).", "a search for a fragment's poses among spectators with the learned potential PET-MAD (146 atoms): 938 s on 16 vCPUs (Intel Xeon).", "r²SCAN+rVV10 single point on a slab in our DFT code, with a search for lower electronic states, 2 runs (141 to 146 atoms): 347 to 432 s each on 16 vCPUs (AMD EPYC).", "optB88-vdW single point on a slab in our DFT code, with a search for lower electronic states, 2 runs (141 to 146 atoms): 267 to 369 s each on 16 vCPUs (AMD EPYC, Intel Xeon).", "RPBE single point on a slab in our DFT code, with a search for lower electronic states, 2 runs (141 to 146 atoms): 74 to 88 s each on 16 vCPUs (AMD EPYC, Intel Xeon).", "rev-vdW-DF2 force constants of an adsorbate by finite differences in our DFT code (146 atoms): 1,264 s on 16 vCPUs (AMD EPYC)."]}